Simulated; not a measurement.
{"material": "amorphous SiO₂/largely crystalline HfO₂ with an oxide layer of Zr, at 3.6×10¹⁴ cations/cm²", "family": "thinner and thicker dipole layers between amorphous silica and largely crystalline hafnia", "design": {"dopant": "Zr", "codopant": null, "share": 50, "cations": 4}, "added_cations_1e14_per_cm2": {"Zr": 3.63}, "method": "Learned potentials made this structure. NEP89 quenched the two films, and PET-MAD relaxed them, and then, with every mass set to 25 u, melted the middle of the stack at 5000 K, held it at 3200 K for 4.5 ps, cooled it to 1400 K in 9 ps and then to 100 K, and relaxed it. r²SCAN at 500 eV (PAW, Γ point, dipole correction) then relaxed it for up to 12 steps, towards 0.12 eV/Å. Atoms tagged 0 stayed where the potentials put them, and those tagged 2 moved as one body. The undoped stacks' and crystalline oxides' values were calculated beforehand in the DFT code, with the same PAW files. A threshold shift is the vacuum step of a blank, which is the same stack with a layer of HfO₂, less this stack's. The blank's layer has as many cations as this one. What HSE06 adds to the blank is taken from a blank with eight. No cell was tested for whether bonds still join the silica to the hafnia.", "check_against_measurements": "At this dose the method failed its check. With La, Al and Y, mean shifts from the blank were 0.165 V off, where predicting no shift gives 0.166, though the three came out in the measured order. From the stack with no layer, which wasn't the check's zero, they were 0.05 V off. The measured values were interpolated or scaled from other doses, and the other elements and quantities are unchecked at this one. No measured shift was compared for Zr.", "limits": "There is no silicon channel, gate metal or fixed charge, and the layer was put at the interface by hand. The potentials have no explicit long-range electrostatics. PET-MAD's energies favour large dipoles more than r²SCAN's do, so it probably exaggerates differences between layers. The slab's free faces can set its gap. The melt's height is fixed by an assumed volume for each oxide, which the added thickness mostly repeats.", "note": "This is one small glass. Its step scatters from glass to glass by 0.6 to 1.2 V, depending on the layer, so only the mean of many is a prediction. A state's shares are as the DFT code divides it among the atoms, and another division would give other shares.", "zero_of_the_shifts": "The blank only adds HfO₂ to HfO₂, which should shift nothing, yet its vacuum step lies 0.21 ± 0.05 V from that of the stack with no layer, for an unknown cause. So the zero of these shifts is unsure by about that much, and those from the blank were mostly more negative than the measured ones. This layer's mean shift is negative from the blank and positive from the stack with no layer, so the calculation doesn't show which way it moves a threshold.", "threshold_shift_of_all_cells_V": {"mean": -0.005, "standard_error": 0.066, "cells": 126, "mean_from_the_stack_with_no_layer": 0.207}, "r2SCAN": {"vacuum_step_hafnia_less_silica_eV": -1.621, "slab_gap_eV": 3.833, "highest_filled_state_shares": {"Si": 0.0, "O": 0.95, "Hf": 0.05, "Zr": 0.0}, "lowest_empty_state_shares": {"Si": 0.03, "O": 0.34, "Hf": 0.08, "Zr": 0.55}, "threshold_shift_V": 0.361, "largest_force_left_eV_per_angstrom": 0.073, "dopants": {"Zr": {"effective_coordination_number": 5.12, "oxygen_bond_angstrom": 2.086, "share_of_its_oxygens_on_Si": 0.45, "share_of_its_oxygens_on_Hf": 0.8}}, "Si_O_Si_bridges": 42, "oxygens_on_one_Si": 12, "O_O_bonds": 0}, "structure_from_the_learned_potentials": {"cell_angstrom": [10.5, 10.5, 28.0], "elements": "Si O Si O O O O O O Si O O O O Si Si O Si O Si O O O O Si O Si Si O O Si O O Si Si Si O O O Si O Si O O O Si Si Si Si O O O O O O O O O O O Si Si O O Si O O Si O O O O O O O Hf Hf O O Hf O O O Hf O O Hf O Hf O O Hf O Hf O O Hf Hf O O Hf O O Hf O O O O Hf Hf Hf O O O O O Hf O Hf O O O O O O O O Hf Hf O O O Hf Hf Hf O O O O O O Hf Hf O Zr O O O O Zr O O O Zr O Zr", "tags": "000101000011010100011110011110011111011001010010000110010001110111100011112121111121212121212111112212112121222211122122222112111221221212221222111111111111", "positions_angstrom": [[9.522, 5.212, 6.451], [1.116, 10.161, 7.662], [8.882, 2.516, 6.444], [1.498, 8.271, 9.725], [2.77, 6.05, 5.619], [7.837, 3.664, 12.008], [8.828, 3.955, 5.668], [6.67, 3.954, 9.017], [2.35, 8.626, 5.737], [1.227, 9.735, 6.072], [6.148, 10.241, 12.727], [10.136, 3.482, 14.152], [7.623, 1.512, 6.177], [4.217, 8.518, 9.809], [9.323, 7.994, 6.391], [3.268, 4.476, 9.21], [2.025, 3.406, 5.356], [4.542, 7.228, 8.902], [2.175, 1.933, 7.407], [2.777, 9.15, 10.239], [8.522, 1.257, 10.587], [0.676, 1.913, 9.408], [6.051, 2.759, 14.46], [5.944, 7.46, 8.083], [6.15, 8.318, 6.703], [3.41, 6.503, 12.679], [9.442, 7.557, 12.239], [10.393, 8.176, 9.457], [2.645, 0.172, 9.643], [8.635, 5.38, 7.819], [1.447, 2.0, 5.95], [7.957, 1.526, 13.177], [6.13, 2.093, 10.926], [6.674, 8.987, 11.873], [1.033, 3.499, 13.222], [0.472, 3.355, 10.172], [1.71, 0.561, 5.229], [4.2, 3.181, 9.553], [7.103, 9.513, 10.385], [3.375, 7.465, 6.187], [9.518, 6.581, 5.609], [7.607, 2.08, 11.629], [7.717, 8.217, 6.283], [4.194, 5.792, 9.588], [3.365, 7.484, 7.813], [2.111, 4.739, 6.333], [0.328, 8.793, 14.457], [8.258, 4.146, 8.794], [6.875, 0.624, 7.344], [3.033, 4.495, 7.628], [9.944, 7.774, 7.897], [3.255, 9.777, 17.169], [0.583, 3.025, 11.759], [5.924, 9.937, 6.796], [8.842, 2.826, 8.042], [9.789, 9.63, 9.862], [4.935, 7.755, 5.732], [0.576, 4.932, 6.831], [10.242, 9.147, 5.703], [9.787, 7.222, 10.66], [8.359, 10.344, 9.778], [5.721, 2.668, 9.457], [5.98, 1.523, 8.336], [9.419, 6.263, 13.213], [3.988, 8.017, 12.618], [9.516, 4.107, 9.926], [7.993, 8.248, 12.407], [1.67, 0.915, 8.559], [10.326, 1.927, 6.073], [8.086, 10.448, 8.189], [1.789, 4.32, 9.873], [2.331, 2.654, 13.753], [10.024, 0.86, 16.944], [8.413, 8.637, 18.227], [1.39, 4.642, 22.766], [10.355, 5.557, 14.828], [8.396, 6.087, 21.236], [0.58, 8.91, 17.724], [3.424, 4.248, 18.094], [10.128, 7.503, 18.613], [8.324, 0.898, 19.099], [6.308, 3.905, 17.528], [6.639, 2.251, 20.76], [10.066, 1.934, 18.629], [1.384, 2.199, 22.704], [8.349, 6.238, 19.102], [3.139, 3.494, 22.343], [1.303, 6.42, 19.128], [6.64, 3.501, 22.347], [6.687, 6.46, 16.994], [4.894, 9.893, 22.763], [3.04, 2.29, 18.604], [10.137, 7.494, 20.745], [4.895, 5.411, 17.208], [8.651, 3.326, 18.274], [9.444, 9.011, 15.311], [6.791, 2.102, 18.357], [6.412, 0.663, 14.433], [6.644, 10.221, 20.95], [8.396, 9.899, 22.761], [8.126, 5.058, 17.409], [3.144, 4.965, 20.951], [1.393, 5.07, 13.419], [6.596, 7.633, 18.693], [10.14, 10.22, 20.939], [2.704, 1.934, 16.637], [3.138, 2.244, 20.755], [7.226, 1.236, 16.578], [4.894, 0.836, 21.241], [10.144, 8.748, 22.329], [1.391, 0.833, 21.228], [10.132, 2.248, 20.749], [4.541, 0.599, 15.073], [2.976, 9.07, 11.861], [1.635, 5.041, 15.839], [8.392, 2.206, 22.712], [4.894, 6.084, 21.24], [4.184, 4.59, 15.335], [3.145, 8.746, 22.333], [6.654, 7.499, 20.754], [3.147, 7.493, 20.75], [3.146, 10.217, 20.942], [4.888, 4.645, 22.771], [3.912, 7.006, 16.401], [10.066, 5.956, 17.124], [1.393, 7.451, 22.698], [4.894, 1.54, 18.883], [1.561, 5.048, 17.772], [1.482, 10.431, 16.839], [8.403, 7.455, 22.711], [6.643, 4.972, 20.957], [6.741, 9.477, 15.458], [8.391, 0.84, 21.234], [1.393, 6.079, 21.232], [4.664, 9.045, 16.115], [4.886, 2.202, 22.717], [1.002, 3.384, 18.529], [4.899, 7.452, 22.709], [8.393, 4.65, 22.768], [10.142, 4.966, 20.947], [5.088, 6.269, 19.059], [6.649, 8.749, 22.339], [10.139, 3.495, 22.339], [1.394, 9.893, 22.754], [8.384, 9.956, 16.718], [1.322, 9.971, 14.919], [5.474, 7.914, 11.967], [0.006, 8.645, 12.866], [3.989, 8.299, 14.237], [2.955, 6.251, 14.598], [1.466, 0.95, 18.984], [8.401, 4.842, 15.413], [5.741, 9.1, 17.829], [7.92, 3.491, 13.953], [1.031, 7.336, 14.86], [3.805, 2.561, 15.032]]}, "structure_after_r2SCAN": {"cell_angstrom": [10.5, 10.5, 28.0], "elements": "Si O Si O O O O O O Si O O O O Si Si O Si O Si O O O O Si O Si Si O O Si O O Si Si Si O O O Si O Si O O O Si Si Si Si O O O O O O O O O O O Si Si O O Si O O Si O O O O O O O Hf Hf O O Hf O O O Hf O O Hf O Hf O O Hf O Hf O O Hf Hf O O Hf O O Hf O O O O Hf Hf Hf O O O O O Hf O Hf O O O O O O O O Hf Hf O O O Hf Hf Hf O O O O O O Hf Hf O Zr O O O O Zr O O O Zr O Zr", "tags": "000101000011010100011110011110011111011001010010000110010001110111100011112121111121212121212111112212112121222211122122222112111221221212221222111111111111", "positions_angstrom": [[9.522, 5.212, 6.451], [1.116, 10.161, 7.662], [8.882, 2.516, 6.444], [1.48, 8.265, 9.721], [2.77, 6.05, 5.619], [7.801, 3.646, 11.99], [8.828, 3.955, 5.668], [6.67, 3.954, 9.017], [2.35, 8.626, 5.737], [1.227, 9.735, 6.072], [6.067, 10.225, 12.687], [10.028, 3.472, 14.126], [7.623, 1.512, 6.177], [4.207, 8.529, 9.791], [9.323, 7.994, 6.391], [3.258, 4.476, 9.21], [2.025, 3.406, 5.356], [4.542, 7.228, 8.902], [2.175, 1.933, 7.407], [2.76, 9.145, 10.229], [8.496, 1.244, 10.588], [0.663, 1.909, 9.393], [5.929, 2.749, 14.412], [5.944, 7.46, 8.083], [6.15, 8.318, 6.703], [3.364, 6.461, 12.651], [9.387, 7.565, 12.206], [10.376, 8.173, 9.456], [2.633, 0.172, 9.651], [8.635, 5.38, 7.819], [1.447, 2.0, 5.95], [7.869, 1.511, 13.172], [6.096, 2.084, 10.915], [6.618, 8.978, 11.841], [0.923, 3.486, 13.201], [0.455, 3.347, 10.157], [1.71, 0.561, 5.229], [4.191, 3.181, 9.538], [7.064, 9.51, 10.36], [3.375, 7.465, 6.187], [9.518, 6.581, 5.609], [7.566, 2.059, 11.617], [7.717, 8.217, 6.283], [4.181, 5.796, 9.592], [3.365, 7.484, 7.813], [2.111, 4.739, 6.333], [0.242, 8.781, 14.427], [8.258, 4.146, 8.794], [6.875, 0.624, 7.344], [3.033, 4.495, 7.628], [9.944, 7.774, 7.897], [3.122, 9.75, 17.13], [0.516, 2.996, 11.736], [5.924, 9.937, 6.796], [8.842, 2.826, 8.042], [9.771, 9.622, 9.875], [4.935, 7.755, 5.732], [0.576, 4.932, 6.831], [10.242, 9.147, 5.703], [9.749, 7.214, 10.641], [8.339, 10.332, 9.777], [5.712, 2.673, 9.446], [5.98, 1.523, 8.336], [9.332, 6.277, 13.186], [3.947, 7.973, 12.593], [9.506, 4.11, 9.924], [7.947, 8.267, 12.383], [1.67, 0.915, 8.559], [10.326, 1.927, 6.073], [8.086, 10.448, 8.189], [1.783, 4.305, 9.881], [2.198, 2.625, 13.749], [9.895, 0.862, 16.89], [8.268, 8.606, 18.156], [1.229, 4.64, 22.71], [10.237, 5.552, 14.791], [8.234, 6.085, 21.18], [0.426, 8.909, 17.685], [3.279, 4.241, 18.061], [9.984, 7.485, 18.556], [8.172, 0.88, 19.039], [6.16, 3.883, 17.455], [6.478, 2.249, 20.704], [9.912, 1.929, 18.577], [1.223, 2.196, 22.647], [8.2, 6.218, 19.048], [2.978, 3.492, 22.286], [1.147, 6.407, 19.085], [6.479, 3.499, 22.29], [6.54, 6.442, 16.945], [4.732, 9.89, 22.707], [2.897, 2.294, 18.56], [9.976, 7.492, 20.689], [4.754, 5.398, 17.169], [8.49, 3.31, 18.22], [9.345, 8.981, 15.264], [6.646, 2.083, 18.283], [6.3, 0.645, 14.404], [6.482, 10.219, 20.893], [8.235, 9.897, 22.704], [7.98, 5.043, 17.356], [2.982, 4.963, 20.895], [1.283, 5.06, 13.38], [6.454, 7.619, 18.638], [9.979, 10.218, 20.883], [2.6, 1.903, 16.599], [2.977, 2.242, 20.699], [7.107, 1.222, 16.518], [4.732, 0.833, 21.184], [9.982, 8.746, 22.273], [1.23, 0.83, 21.172], [9.971, 2.246, 20.693], [4.43, 0.574, 15.033], [2.951, 9.039, 11.846], [1.51, 5.022, 15.798], [8.23, 2.204, 22.656], [4.732, 6.081, 21.183], [4.053, 4.573, 15.292], [2.984, 8.744, 22.277], [6.492, 7.497, 20.698], [2.986, 7.49, 20.694], [2.984, 10.215, 20.886], [4.726, 4.642, 22.715], [3.764, 6.987, 16.374], [9.93, 5.95, 17.076], [1.232, 7.449, 22.642], [4.747, 1.544, 18.828], [1.424, 5.045, 17.724], [1.355, 10.428, 16.815], [8.242, 7.453, 22.655], [6.481, 4.97, 20.901], [6.627, 9.46, 15.43], [8.23, 0.837, 21.178], [1.231, 6.076, 21.176], [4.536, 9.026, 16.082], [4.725, 2.199, 22.66], [0.838, 3.373, 18.424], [4.737, 7.45, 22.653], [8.232, 4.647, 22.711], [9.981, 4.963, 20.89], [4.94, 6.256, 19.008], [6.487, 8.747, 22.283], [9.978, 3.493, 22.282], [1.233, 9.89, 22.697], [8.286, 9.935, 16.666], [1.22, 9.965, 14.898], [5.439, 7.874, 11.949], [-0.048, 8.647, 12.832], [3.92, 8.26, 14.206], [2.848, 6.226, 14.56], [1.313, 0.951, 18.931], [8.291, 4.837, 15.373], [5.598, 9.093, 17.802], [7.807, 3.48, 13.929], [0.935, 7.324, 14.833], [3.691, 2.534, 14.992]]}, "run_times": ["melt and quench of 2 cells with the learned potential PET-MAD, 64 runs (156 atoms): 1,876 to 5,556 s each on 4 vCPUs (AMD EPYC, Intel Xeon).", "r²SCAN relaxation, 128 runs (156 atoms): 100 to 693 s each on 16 vCPUs (AMD EPYC, Intel Xeon).", "HSE06 single point, 4 runs (156 atoms): 367 to 879 s each on 16 vCPUs (AMD EPYC, Intel Xeon)."]}